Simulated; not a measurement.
{"formula": "BiBO3", "space_group": "P2/c", "property": "relaxed structure and formation energy", "method": {"name": "r²SCAN", "program": "dft", "known_error": "On oxides and halides in our tests, it missed measured formation enthalpies by 0.07 eV per atom and volumes by 1% on average. Its competing phases and elements may have used any of our builds. Put on one zero, their energies agreed within 0.13 meV per atom in nine of ten, but about one magnetic run in fifty ended in another state."}, "notes": ["A learned potential took the relaxation's first steps, and DFT finished it. No distortion of lower symmetry was looked for, except any that an order of spins or orbitals brings, so the crystal may be unstable against one.", "The values with spin–orbit coupling rest on a further run, with no atom moved. All the others leave it out. In our tests on four compounds of Pb, formation energies lay 0.12 eV per atom below measured enthalpies on average without the coupling, and 0.03 below with it.", "The hull is built from a list of measured and predicted phases of these elements, in the same method. Most of those were relaxed by a learned potential and then loosely by DFT, which in a few left the potential's cell as it was.", "Without spin–orbit coupling, which lowers free atoms of Tl, Pb, Bi and Po, the cohesive energy is too high.", "A label such as O1 counts that element's sites, in the structure's order.", "The formation energy is relative to rhombohedral Bi, α-rhombohedral B and O₂ molecules.", "With spin–orbit coupling a gap in r²SCAN is usually too narrow, so it needn't be nearer the real one than the gap without."], "values": {"formation_energy_eV_per_atom": -1.96, "energy_above_hull_meV_per_atom": 24, "cohesive_energy_eV_per_atom": 5.36, "band_gap_eV": 3.06, "gap_is_direct": false, "least_direct_gap_eV": 3.32, "density_g_per_cm3": 6.86, "volume_Å3_per_atom": 12.97, "magnetic_order": "none", "formation_energy_with_spin_orbit_eV_per_atom": -1.856, "band_gap_with_spin_orbit_eV": 2.52, "least_direct_gap_with_spin_orbit_eV": 2.66, "dimensions_of_bonding": 3, "is_polar": false, "nearest_neighbours_Å": {"B–O": 1.36, "Bi–O": 2.28}, "neighbours": {"Bi": "6 O (2 at 2.28, 2 at 2.37 and 2 at 2.44 Å)", "B": "3 O (1 at 1.36 and 2 at 1.39 Å)", "O1": "1 B at 1.36 Å and 2 Bi at 2.44 Å", "O2": "1 B at 1.39 Å and 2 Bi at 2.28 and 2.37 Å"}, "shortest_distances_of_other_pairs_Å": {"Bi–Bi": 3.8}, "lowest_mixture_of_other_formulas": [{"formula": "Bi3B5O12", "space_group": "Pnma", "share_of_atoms": 0.571, "formation_energy_eV_per_atom": -2.15, "structure_is_from": "the Materials Project"}, {"formula": "Bi4O3(BO3)2", "space_group": "P2_1/c", "share_of_atoms": 0.429, "formation_energy_eV_per_atom": -1.764, "structure_is_from": "the Materials Project"}], "energy_above_that_mixture_meV_per_atom": 24}, "measured": ["Measured on BiBO3 (P21/c): volume 13.07 Å³/atom (diffraction)."], "structure": {"cell": {"a": 4.425, "b": 4.861, "c": 6.262, "beta": 105.62}, "sites": [["Bi", "2e", 0, 0.2221, 0.25], ["B", "2f", 0.5, 0.7148, 0.25], ["O", "2f", 0.5, 0.4352, 0.25], ["O", "4g", 0.2374, 0.1416, 0.6313]], "relaxed_in": "r²SCAN", "before_relaxation": {"source": "a calculated one from the Alexandria database", "space_group": "P2/c", "cell": {"a": 4.365, "b": 4.987, "c": 6.477, "beta": 106.09}, "sites": [["Bi", "2e", 0, 0.2084, 0.25], ["B", "2f", 0.5, 0.7051, 0.25], ["O", "2f", 0.5, 0.4296, 0.25], ["O", "4g", 0.2358, 0.1538, 0.6277]]}}, "notes_on_the_results": {"notes": ["Through its 6 O, Bi shares edges with 2 Bi, and corners with 2 Bi (Bi–O–Bi 130°) and 6 B. Through its 3 O, B shares corners with 6 Bi.", "Another structure of this formula, a measured one (COD 7209481) in space group P2_1/c, lies 24 meV per atom below the crystal. That structure has a formation energy of −1.985 eV per atom and 13.1 Å³ per atom, and is listed with 20 atoms in its primitive cell. On its own mesh of k-points, that structure's gap is 3.7 eV in r²SCAN.", "No moments survive from a start with parallel spins.", "The band gap is indirect, from the zone-boundary point k = (0.5, 0, 0) to a point near k = (0.07, 0.5, 0.4). The least direct gap lies at the zone-boundary point k = (0.5, 0, 0). Here k is in the reciprocal axes of the conventional cell.", "Without spin–orbit coupling, a wide gap in r²SCAN of an oxide of Bi is typically within about 10% of the measured edge of absorption."]}, "run_times": {"relaxation_and_ground_state": ["The learned potential PET-MAD, first guess at the structure, which DFT may not use (10 atoms): 12 s on 4 vCPUs (Intel Xeon).", "r²SCAN single point, 3 runs (10 atoms): from 5 s (48 k-points) to 14 s (280 k-points) on 4 vCPUs (AMD EPYC), summing to 28 s.", "r²SCAN relaxation (10 atoms, 72 k-points, 7 steps): 10 s on 4 vCPUs (AMD EPYC).", "r²SCAN single point with band energies (10 atoms, 72 k-points, bands at 162 k-points): 6 s on 16 vCPUs (AMD EPYC).", "r²SCAN single point with band energies, 2 runs (10 atoms, 72 k-points): 6 s (bands at 20 k-points) and 8 s (bands at 42 k-points) on 4 vCPUs (AMD EPYC).", "r²SCAN+SOC single point with band energies, 2 runs (10 atoms, 48 k-points): 6 s (bands at 15 k-points) and 9 s (with a search for the band edges over many further k-points) on 16 vCPUs (AMD EPYC).", "Together these used 9.9 vCPU-minutes."]}}